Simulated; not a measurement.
{"formula": "C14H26N2O12Zn", "space_group": "P-1", "property": "Bader charges", "method": {"name": "r²SCAN+rVV10, with Bader's analysis of the density", "program": "our DFT code", "known_error": "In our tests on over 100 crystals, our DFT code's and VASP's mean charges of an element differed by 0.01 e in the median, and by about 0.3 e at most, in perchlorates, where our DFT code's match a calculation with all the electrons."}, "notes": ["Sites are numbered by element in the order of the structure's list, and are given only where an element's atoms differ by 0.05 e or more.", "A Bader charge is not an oxidation state: in a salt it's usually smaller, and in an alloy it also counts how the atoms share the space.", "Our own script averages the atoms' charges, and gives any maximum of the density on a bond between two like atoms of a non-metal or metalloid to those atoms.", "The remaining notes are on the crystal's structure and ground state.", "The gap in r²SCAN+rVV10 is typically 20 to 30% too narrow, by our tests."], "structure": {"cell": {"a": 6.74, "b": 7.759, "c": 9.667, "alpha": 79.62, "beta": 86.19, "gamma": 71.97}, "sites": [["N", "2i", 0.0388, 0.8066, 0.188], ["H", "2i", 0.0759, -0.0158, 0.6957], ["H", "2i", 0.1064, 0.1851, 0.4752], ["H", "2i", 0.1223, 0.357, 0.299], ["H", "2i", 0.145, 0.5798, 0.0892], ["H", "2i", 0.2412, 0.0893, 0.1724], ["H", "2i", 0.2418, 0.1961, 0.0182], ["H", "2i", 0.3093, 0.7663, 0.8671], ["H", "2i", 0.3996, 0.8166, 0.997], ["H", "2i", 0.3815, 0.3817, 0.8395], ["H", "2i", 0.4022, 0.9058, 0.4069], ["H", "2i", 0.4176, 0.3694, 0.6092], ["H", "2i", 0.4463, 0.1739, 0.8128], ["H", "2i", 0.5016, 0.0537, 0.3318], ["Zn", "1a", 0, 0, 0], ["C", "2i", 0.0081, 0.5638, 0.4348], ["C", "2i", 0.0293, 0.1317, 0.6916], ["C", "2i", 0.047, 0.2465, 0.5676], ["C", "2i", 0.0787, 0.5009, 0.3082], ["C", "2i", 0.0923, 0.6254, 0.1888], ["C", "2i", 0.3972, 0.6462, 0.6458], ["C", "2i", 0.4527, 0.4946, 0.5625], ["O", "2i", 0.1497, 0.1591, 0.0936], ["O", "2i", 0.2923, 0.8652, 0.9237], ["O", "2i", 0.3512, 0.6036, 0.774], ["O", "2i", 0.4005, 0.8045, 0.5879], ["O", "2i", 0.4038, 0.2521, 0.8855], ["O", "2i", 0.4225, 0.9728, 0.3131]], "relaxed_in": "r²SCAN+rVV10", "starting_structure": "a measured one from the Crystallography Open Database"}, "values": {"mean_charges_e": {"N": -1.34, "H": 0.43, "Zn": 1.39, "C": 0.39, "O": -1.27}, "charges_of_unlike_sites_e": {"H1": 0.1, "H2": 0.08, "H3": 0.09, "H4": 0.1, "H5": 0.63, "H6": 0.64, "H7": 0.65, "H8": 0.64, "H9": 0.64, "H10": 0.63, "H11": 0.07, "H12": 0.63, "H13": 0.64, "C1": -0.01, "C2": 0.55, "C3": -0.02, "C4": -0.01, "C5": 0.55, "C6": 1.72, "C7": -0.05}, "mean_basin_volumes_Å3": {"N": 12.9, "H": 3.4, "Zn": 8.9, "C": 9.4, "O": 17.6}}, "ground_state": {"method": "r²SCAN+rVV10", "program": "our DFT code", "energy_above_hull_meV_per_atom": 115, "magnetic_order": "none"}, "notes_on_the_results": {"notes": ["The remaining notes are on the crystal's structure and ground state.", "Its volume ends 6% smaller than in the measured structure from which it began. The calculation leaves out thermal and zero-point expansion."]}, "run_times": {"this_property": ["Our DFT code, r²SCAN+rVV10 single point with Bader charges (55 atoms, 90 k-points): 26 s on 16 vCPUs (AMD EPYC)."]}}